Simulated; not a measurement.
{"formula": "LaAg2Cl5", "space_group": "C2/c", "property": "orbital make-up of the electronic states", "method": {"name": "r²SCAN+rVV10, with Löwdin's projections of the states", "program": "our DFT code", "known_error": "In our tests on 61 crystals, our DFT code and VASP agreed within 0.05 eV on a centre and 1 point on a share nine times in ten, but another choice of orbitals often changes a share by 10 to 60% of itself, and typically moves a centre by 0.1 eV, or by 0.3 for an early metal's d and 0.7 for a metal's p."}, "notes": ["Our DFT code projects the states on free atoms' orbitals, made orthogonal by Löwdin's method, and our own script averages over energy, so counts and shares are approximate.", "A shell's centre is the mean energy of the middle 80% of its filled states, over all its element's atoms, and its marks are the means around their 10% and 90% points. Its count includes its share of the bonds, so a formally empty shell has one too.", "Energies are from the valence-band top, and states are counted down to −12 eV, or −17 for La 5d and Cl 3p. A shell may have gaps between its marks, so its centre is a mean and needn't be a level. Weight in a distant band can pull a mark far out, and the centre too.", "The shares of the highest filled and the lowest empty state are means over any states that are degenerate with them. Those within 0.3 eV can differ, since a flatter band nearby can outweigh that state.", "The rest of the states lies in shells that aren't named, such as most elements' outer s, or in no orbital, as between the atoms. At the lowest empty state it is so large that the named shells are a poor description. Most metals' empty p shells aren't projected on, so their neighbours' counts and shares take in part of that weight.", "The d shell of La is wide enough to take in part of the neighbours' states, so its weight in the filled states can be too high.", "The f shell of La is empty in the free atom, so its count is mixed in from other states, and its weight in the filled states depends much on the projection.", "r²SCAN puts the empty f levels of La too low, so their share of the lowest empty states can be too high.", "The remaining notes are on the crystal's structure and ground state.", "r²SCAN+rVV10 puts Cu's and Ag's filled d levels too high, so such a compound's gap is typically 1 to 2 eV too narrow, and can close."], "structure": {"cell": {"a": 12.919, "b": 7.037, "c": 10.064, "beta": 111.43}, "sites": [["Ag", "8f", 0.1168, 0.467, 0.191], ["La", "4a", 0, 0, 0], ["Cl", "4e", 0, 0.8155, 0.25], ["Cl", "8f", 0.0938, 0.3361, 0.4452], ["Cl", "8f", 0.2078, 0.1504, 0.1457]], "relaxed_in": "r²SCAN+rVV10", "starting_structure": "a calculated one from the Alexandria database"}, "values": {"filled_shells": {"Ag 4d": {"electrons_per_atom": 9.9, "centre_eV": -1.86, "lower_mark_eV": -3.6, "upper_mark_eV": -0.5}, "La 5d": {"electrons_per_atom": 1.5, "centre_eV": null, "lower_mark_eV": null, "upper_mark_eV": -1.6}, "La 4f": {"electrons_per_atom": 0.2, "centre_eV": -2.18, "lower_mark_eV": -3.5, "upper_mark_eV": -0.5}, "Cl 3p": {"electrons_per_atom": 5.5, "centre_eV": -2.86, "lower_mark_eV": -4.1, "upper_mark_eV": -0.9}}, "shares_within_0.3_eV_of_the_valence_band_top_percent": {"Ag 4d": 52, "Cl 3p": 44, "La 5d": 1, "La 4f": 1, "the rest": 2}, "shares_within_0.3_eV_of_the_conduction_band_bottom_percent": {"La 4f": 93, "La 5d": 2, "Cl 3p": 1, "the rest": 3}, "shares_of_the_highest_filled_state_percent": {"Ag 4d": 50, "Cl 3p": 48, "La 5d": 1, "the rest": 1}, "shares_of_the_lowest_empty_state_percent": {"Cl 3p": 5, "La 5d": 3, "the rest": 92}}, "ground_state": {"method": "r²SCAN+rVV10", "program": "our DFT code", "energy_above_hull_meV_per_atom": 97, "magnetic_order": "none"}, "notes_on_the_results": {"notes": ["Part of La 5d lies far down, among the s bands, which pull its lower mark down to −14.9 eV, and can pull its centre too, which comes out at −4.85 eV, so neither is given as a value."]}, "run_times": {"this_property": ["Our DFT code, r²SCAN+rVV10 single point with density of states (16 atoms, 48 k-points, 486-point k-mesh for the density of states): 69 s on 16 vCPUs (Intel Xeon)."]}}